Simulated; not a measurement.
{"formula": "Sr2MnV2O8(OH)", "space_group": "P2_1", "property": "Bader charges", "method": {"name": "r²SCAN+U (U = 1.7 eV on Mn and 1 eV on V), with Bader's analysis of the density", "program": "our DFT code", "known_error": "In our tests on over 100 crystals, our DFT code's and VASP's mean charges of an element differed by 0.01 e in the median, and by about 0.3 e at most, in perchlorates, where our DFT code's match a calculation with all the electrons."}, "notes": ["Sites are numbered by element in the order of the structure's list, and are given only where an element's atoms differ by 0.05 e or more.", "A Bader charge is not an oxidation state: in a salt it's usually smaller, and in an alloy it also counts how the atoms share the space.", "Our own script averages the atoms' charges, and gives any maximum of the density on a bond between two like atoms of a non-metal or metalloid to those atoms.", "The remaining notes are on the crystal's structure and ground state.", "In our tests on oxides, the gap in r²SCAN with a U missed measured ones by 0.5 eV on average, and was about as often too wide as too narrow.", "r²SCAN+U can choose the wrong magnetic order, or give one to a crystal that really has none."], "caution": "The crystal's structure or ground state is in some doubt; see the notes after the results.", "values": {"mean_charges_e": {"Sr": 1.69, "Mn": 1.89, "V": 2.26, "O": -1.16, "H": 0.65}, "charges_of_unlike_sites_e": {"O1": -1.16, "O2": -1.17, "O3": -1.12, "O4": -1.08, "O5": -1.23, "O6": -1.25, "O7": -1.08, "O8": -1.17, "O9": -1.18}, "mean_basin_volumes_Å3": {"Sr": 16.8, "Mn": 7.8, "V": 7.3, "O": 14.6, "H": 1.3}}, "structure": {"cell": {"a": 7.606, "b": 6.151, "c": 8.654, "beta": 111.14}, "sites": [["Sr", "2a", 0.1682, 0, 0.0903], ["Sr", "2a", 0.2322, 0.539, 0.7412], ["Mn", "2a", 0.489, 0.27, 0.4966], ["V", "2a", 0.0453, 0.5182, 0.3225], ["V", "2a", 0.4595, 0.5252, 0.16], ["O", "2a", -0.0022, 0.795, 0.8018], ["O", "2a", 0.0327, 0.2397, 0.8034], ["O", "2a", 0.0671, 0.9853, 0.5426], ["O", "2a", 0.2315, 0.5556, 0.0473], ["O", "2a", 0.2847, 0.5342, 0.445], ["O", "2a", 0.3319, 0.0119, 0.4252], ["O", "2a", 0.4284, 0.0031, 0.9726], ["O", "2a", 0.4684, 0.2554, 0.7108], ["O", "2a", 0.5041, 0.7836, 0.7226], ["H", "2a", 0.2323, 0.0043, 0.4768]], "relaxed_in": "r²SCAN+U (U = 1.7 eV on Mn and 1 eV on V)", "starting_structure": "a calculated one from the Open Quantum Materials Database"}, "ground_state": {"method": "r²SCAN+U", "program": "our DFT code", "energy_above_hull_meV_per_atom": 0, "magnetic_order": "ferromagnetic", "kind_of_order_is_decided_in_this_method": false}, "notes_on_the_results": {"notes": ["The remaining notes are on the crystal's structure and ground state.", "The magnetic order is undecided, since the lowest states are too close to rank with confidence."]}, "run_times": {"this_property": ["Our DFT code, r²SCAN+U single point with Bader charges (30 atoms, 120 k-points, spin-polarised): 2.6 min on 16 vCPUs (Intel Xeon)."]}}